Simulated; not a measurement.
{"formula": "Hf4FeCuP2", "space_group": "Pm", "property": "magnetic ground state among collinear orders", "method": {"name": "r²SCAN", "program": "dft", "known_error": "On metals of V to Ni other than oxides and halides in our tests, it told rightly whether a magnet has a net moment or is an antiferromagnet in 82 of 96, made strong magnets' net moments 14% too large on average, and gave moments to 13 of 22 that have no magnetic order. Its competing phases and elements may have used any of our builds. Put on one zero, their energies agreed within 0.13 meV per atom in nine of ten, but about one magnetic run in fifty ended in another state."}, "notes": ["The moments are spins alone, and a site's is that within a sphere whose radius is about 0.4 of its atom's shortest bond.", "A label such as Hf1 counts that element's sites, in the structure's order.", "The values with spin–orbit coupling rest on a further run, with no atom moved and the spins started along c. All the others leave it out.", "r²SCAN puts the magnetic metals Cr, Fe and Co too low in energy beside many of their compounds, so one that has been made can seem unstable, most of all where that element is among its competing phases.", "Plain r²SCAN's moments in the antiferromagnetic metals that we tested were about right where the measured ones are large, but 1 to 2 μB too high where those are about 2 μB or less. Plain r²SCAN also gives moments, small or large, to many metals that have no magnetic order."], "caution": "Some of these results are doubtful; see the notes after them.", "structure": {"cell": {"a": 5.204, "b": 3.575, "c": 7.479, "beta": 109.34}, "sites": [["Hf", "1a", 0, 0, 0], ["Hf", "1a", 0.4972, 0, 0.4871], ["Hf", "1b", 0.0637, 0.5, 0.6357], ["Hf", "1b", 0.5668, 0.5, 0.145], ["Fe", "1a", 0.9126, 0, 0.3634], ["Cu", "1b", 0.6434, 0.5, 0.7803], ["P", "1a", 0.4204, 0, 0.8597], ["P", "1b", 0.1414, 0.5, 0.2777]], "relaxed_in": "r²SCAN", "starting_structure": "a calculated one from the Open Quantum Materials Database"}, "values": {"magnetic_order": "antiferromagnetic", "kind_of_order_is_decided_in_this_method": true, "net_moment_μB_per_formula_unit": 0.0, "site_moments_μB": {"Hf1": [0.03, -0.03], "Hf2": [0.07, -0.07], "Hf3": [0.1, -0.1, 0.0], "Fe": [1.73, -1.73]}, "with_spin_orbit": {"sizes_of_spin_moments_μB": {"Fe": 1.71}}, "without_it_on_the_same_k_points": {"sizes_of_spin_moments_μB": {"Fe": 1.72}}, "list_of_orders": [{"order": "spins opposed in none of the Fe–Fe pairs at 3.56 Å, all at 5.21 Å and all at 7.50 Å", "energy_meV_per_magnetic_atom": -8.5}, {"order": "the ground state's order (spins opposed in half of the Fe–Fe pairs at 3.56 Å, all at 5.21 Å and all at 7.50 Å)", "energy_meV_per_magnetic_atom": -6.9}, {"order": "spins opposed in none of the Fe–Fe pairs at 3.56 Å, all at 5.21 Å and none at 7.50 Å", "energy_meV_per_magnetic_atom": -3.4}, {"order": "spins opposed in half of the Fe–Fe pairs at 3.56 Å, all at 5.21 Å and half at 7.50 Å", "energy_meV_per_magnetic_atom": -1.7}, {"order": "parallel spins", "energy_meV_per_magnetic_atom": 0}, {"order": "spins opposed in all of the Fe–Fe pairs at 3.56 Å, all at 5.21 Å and none at 7.50 Å", "energy_meV_per_magnetic_atom": 13.0}]}, "ground_state": {"method": "r²SCAN", "program": "dft", "energy_above_hull_meV_per_atom": 52}, "notes_on_the_results": {"notes": ["By their coarse meshes of k-points, the list's energies can be several meV off.", "Spins are opposed in half of the Fe–Fe pairs at 3.58 Å.", "This is the lowest state found from 17 collinear starts. The list's distances and energies, per Fe, are from rougher runs with fewer k-points, on the structure relaxed from parallel spins. With the two compared states relaxed and with the full k-points, this state lies 18.5 meV per Fe below parallel spins. The order that is lowest in the list ends 1.3 meV per Fe above this one. The list leaves out further states, from −1.4 up.", "In its magnetic order, a distortion shifts atoms by up to 0.05 Å, which is averaged out in the structure that is given."]}}